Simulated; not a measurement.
{"material": "amorphous SiO₂ on AlGaAs₂", "family": "amorphous insulators on silicon, germanium and other cubic channels", "design": {"channel": "AlGaAs2", "host": "Si", "guest": null, "share": 0.5, "nitrogen": 0}, "what": "one periodic stack of amorphous SiO₂ and AlGaAs₂(001), with two interfaces", "formula": "Al24Ga24As40O110Si49", "method": "A stack is periodic, with two abrupt interfaces on AlGaAs₂(001), and has no native oxide, interlayer, hydrogen or fixed charge. Both of the channel's faces end in Al and Ga. The insulator has just enough extra anions to take the electrons of the faces' cut bonds. The channel is an unstrained, ordered cell of eight atoms, and not a random alloy. The insulator was melted and quenched between the faces by the learned potential PET-MAD, with every mass set to 25 u, under restraints that keep the channel whole, its back bonds free of anions, the anions apart and the film unpolarised. Then r²SCAN relaxed it for up to about eight steps at one k-point, with the channel's inner planes held, and lined up the two sides by the potentials at their atoms. The insulator's edges are medians over 6 cells of the glass alone, which PET-MAD quenched and r²SCAN relaxed. They are from PBE0 with 1/ε∞ of exact exchange, in one snapshot of PET-MAD's zero-point and 300 K vibrations. The channel's edges are HSE06's at r²SCAN's lattice, with the valence edge raised as spin–orbit coupling raises r²SCAN's. The code is our DFT code, but for the channel's lattice and spin–orbit shift and the glass's ε∞, which are VASP's.", "check_against_measurements": {"summary": "This method failed its check, against internal photoemission from one group on 12 channels and photoemission from seven groups on silicon. Between channels, a change in the insulator's conduction edge over the channel's valence edge was 0.68 eV off (root mean square), where 0.5 was allowed and predicting no change gives 0.70. A change of insulator was 0.69 eV off for electrons, against 0.64, and 0.87 for holes, against 0.92. Without silica, both were about twice as far off as predicting no change. Against internal photoemission, the conduction edges of insulators other than silica lay 0.5 eV too low on silicon, on average, and 0.5 eV too high on germanium. Barriers for holes were 0.7 eV too high on average, and Al₂O₃'s and HfO₂'s on silicon 0.9 to 2.3 eV too high. Nine of the alloy channels weren't compared, SiGe among them. The channel's gap, which the barrier for electrons subtracts, is unchecked, as are the density, the permittivity and the bonds.", "properties": {}}, "caveats": ["The potential feels no long-range field, and it sets where the ions near the interface end up, and so the interface's dipole. Melting eight pairs again in r²SCAN moved their mean barriers by up to 0.7 eV, and the standard errors leave that out.", "A stack has a gap if r²SCAN gives it over 0.3 eV at its one k-point. The others are averaged in, and the mean is unsound if they are the majority.", "By our own rule, a cell is partly crystallised if its cations' strongest Bragg peak is over half a perfect crystal's. Glassy ones have 0.15 to 0.4 of it, and some lie between.", "The hybrid's gaps of these glasses can miss those of real films by about 2 eV either way. Silica's is 9.9 eV against a measured 8.9 (Afanas'ev and Stesmans, 2000)."], "this_stack": {"electron_barrier_ev": 3.433, "hole_barrier_ev": 4.661, "r2scan_gap_at_one_k_point_ev": 1.706}, "mean_of_all_stacks": {"electron_barrier_ev": 2.857, "hole_barrier_ev": 5.237, "percent_with_a_gap": 90.0}, "partly_crystallised": false, "strongest_bragg_peak_of_the_cations": 0.201, "mean_atom_of_the_channel_faces": {"bonds_to_insulator_anions": 1.812, "bonds_to_insulator_cations": 0.0, "bonds_along_the_face": 0.0, "share_with_under_four_bonds": 0.25}, "largest_force_left_ev_angstrom": 0.053, "quench_ps": 13.8, "structure_from_learned_potential": {"lattice_angstrom": [[11.347, 0.0, 0.0], [0.0, 11.347, 0.0], [0.0, 0.0, 33.17]], "sites_fractional": [["Al", 0.0519, 0.0585, 0.432], ["Ga", 0.2605, 0.2544, 0.4186], ["Al", 0.0171, 0.4241, 0.4589], ["Ga", 0.2471, 0.7382, 0.4353], ["Al", 0.5326, 0.9974, 0.4387], ["Ga", 0.745, 0.2629, 0.41], ["Al", 0.4791, 0.4741, 0.4255], ["Ga", 0.7986, 0.757, 0.416], ["As", 0.1128, 0.3805, 0.3889], ["As", 0.3954, 0.1147, 0.3884], ["As", 0.1273, 0.8809, 0.3917], ["As", 0.3845, 0.6357, 0.3872], ["As", 0.6101, 0.3834, 0.3757], ["As", 0.8887, 0.1287, 0.3839], ["As", 0.6418, 0.8812, 0.3869], ["As", 0.897, 0.5999, 0.3846], ["Al", 0.0035, 0.2564, 0.3411], ["Ga", 0.2536, 0.996, 0.345], ["Al", 0.0012, 0.7502, 0.3444], ["Ga", 0.2518, 0.5087, 0.3452], ["Al", 0.4944, 0.2434, 0.3395], ["Ga", 0.7572, 0.0026, 0.3416], ["Al", 0.5087, 0.7566, 0.3437], ["Ga", 0.7566, 0.5107, 0.3401], ["As", 0.1246, 0.125, 0.2993], ["As", 0.3754, 0.375, 0.2993], ["As", 0.1246, 0.625, 0.2993], ["As", 0.3754, 0.875, 0.2993], ["As", 0.6246, 0.125, 0.2993], ["As", 0.8754, 0.375, 0.2993], ["As", 0.6246, 0.625, 0.2993], ["As", 0.8754, 0.875, 0.2993], ["Al", 0.0, 0.0, 0.2566], ["Ga", 0.25, 0.25, 0.2566], ["Al", 0.0, 0.5, 0.2566], ["Ga", 0.25, 0.75, 0.2566], ["Al", 0.5, 0.0, 0.2566], ["Ga", 0.75, 0.25, 0.2566], ["Al", 0.5, 0.5, 0.2566], ["Ga", 0.75, 0.75, 0.2566], ["As", 0.1246, 0.375, 0.2138], ["As", 0.3754, 0.125, 0.2138], ["As", 0.1246, 0.875, 0.2138], ["As", 0.3754, 0.625, 0.2138], ["As", 0.6246, 0.375, 0.2138], ["As", 0.8754, 0.125, 0.2138], ["As", 0.6246, 0.875, 0.2138], ["As", 0.8754, 0.625, 0.2138], ["Al", 0.0, 0.25, 0.171], ["Ga", 0.25, 0.0, 0.171], ["Al", 0.0, 0.75, 0.171], ["Ga", 0.25, 0.5, 0.171], ["Al", 0.5, 0.25, 0.171], ["Ga", 0.75, 0.0, 0.171], ["Al", 0.5, 0.75, 0.171], ["Ga", 0.75, 0.5, 0.171], ["As", 0.1246, 0.125, 0.1283], ["As", 0.3754, 0.375, 0.1283], ["As", 0.1246, 0.625, 0.1283], ["As", 0.3754, 0.875, 0.1283], ["As", 0.6246, 0.125, 0.1283], ["As", 0.8754, 0.375, 0.1283], ["As", 0.6246, 0.625, 0.1283], ["As", 0.8754, 0.875, 0.1283], ["Al", 0.0014, 0.9971, 0.0842], ["Ga", 0.2525, 0.2506, 0.0852], ["Al", 0.989, 0.4992, 0.08], ["Ga", 0.2453, 0.7523, 0.0875], ["Al", 0.4919, 0.0069, 0.0876], ["Ga", 0.7504, 0.2542, 0.0855], ["Al", 0.4999, 0.4963, 0.085], ["Ga", 0.7555, 0.7488, 0.0872], ["As", 0.1216, 0.3616, 0.0395], ["As", 0.3675, 0.1219, 0.0428], ["As", 0.1219, 0.8665, 0.0418], ["As", 0.3753, 0.6312, 0.0443], ["As", 0.6204, 0.3702, 0.0421], ["As", 0.885, 0.1329, 0.0399], ["As", 0.6206, 0.8735, 0.0503], ["As", 0.8649, 0.6362, 0.0393], ["Al", 0.9573, 0.2933, 0.9915], ["Ga", 0.2617, 0.9754, 0.0005], ["Al", 0.0155, 0.7301, 0.9967], ["Ga", 0.2179, 0.5281, 0.0123], ["Al", 0.5168, 0.2191, 0.0028], ["Ga", 0.7212, 0.0243, 0.0169], ["Al", 0.478, 0.7864, 0.0052], ["Ga", 0.7512, 0.4886, 0.9981], ["O", 0.949, 0.2934, 0.475], ["O", 0.1793, 0.6275, 0.8924], ["O", 0.0088, 0.8129, 0.8776], ["Si", 0.8909, 0.1703, 0.9148], ["O", 0.5095, 0.0212, 0.6967], ["O", 0.1296, 0.5245, 0.7175], ["O", 0.9629, 0.0857, 0.7934], ["O", 0.0665, 0.8928, 0.595], ["Si", 0.8911, 0.9077, 0.4869], ["O", 0.5068, 0.9573, 0.6164], ["O", 0.1151, 0.184, 0.6281], ["O", 0.3263, 0.4763, 0.8019], ["O", 0.4759, 0.2923, 0.6609], ["O", 0.7201, 0.4549, 0.7945], ["Si", 0.256, 0.5342, 0.6929], ["O", 0.2806, 0.7918, 0.4863], ["Si", 0.4529, 0.207, 0.7794], ["Si", 0.1142, 0.4289, 0.5474], ["O", 0.6653, 0.8651, 0.8388], ["Si", 0.6723, 0.8362, 0.8863], ["O", 0.9654, 0.608, 0.9148], ["O", 0.4601, 0.066, 0.7763], ["Si", 0.8687, 0.1465, 0.8235], ["Si", 0.1017, 0.8947, 0.7015], ["Si", 0.016, 0.2146, 0.5943], ["O", 0.6555, 0.3133, 0.6061], ["O", 0.1929, 0.0099, 0.9531], ["O", 0.3873, 0.6412, 0.5971], ["Si", 0.2615, 0.4902, 0.474], ["O", 0.4883, 0.33, 0.5159], ["O", 0.1483, 0.4196, 0.4965], ["O", 0.7553, 0.9467, 0.4896], ["O", 0.7961, 0.5269, 0.7257], ["O", 0.584, 0.3475, 0.8967], ["Si", 0.6255, 0.4799, 0.9084], ["Si", 0.7024, 0.3102, 0.7841], ["O", 0.4522, 0.2548, 0.7345], ["Si", 0.3381, 0.7778, 0.7218], ["O", 0.9971, 0.9226, 0.7338], ["O", 0.0488, 0.8064, 0.6668], ["Si", 0.9764, 0.946, 0.7807], ["O", 0.4621, 0.2994, 0.9639], ["Si", 0.288, 0.7117, 0.8806], ["O", 0.9243, 0.2826, 0.9414], ["O", 0.1215, 0.0182, 0.8748], ["O", 0.3327, 0.0215, 0.4872], ["O", 0.7785, 0.1687, 0.5169], ["O", 0.8077, 0.3996, 0.5276], ["O", 0.8866, 0.4106, 0.0105], ["O", 0.3718, 0.8509, 0.6753], ["O", 0.567, 0.7445, 0.8907], ["Si", 0.2522, 0.5888, 0.605], ["O", 0.482, 0.873, 0.4626], ["O", 0.6743, 0.5385, 0.866], ["O", 0.926, 0.5348, 0.4771], ["Si", 0.1109, 0.8888, 0.8556], ["O", 0.9569, 0.3639, 0.7232], ["O", 0.3311, 0.6849, 0.7664], ["O", 0.6447, 0.9455, 0.917], ["O", 0.5548, 0.5059, 0.469], ["Si", 0.8271, 0.5519, 0.7724], ["O", 0.3211, 0.6571, 0.6944], ["O", 0.9669, 0.0154, 0.4701], ["O", 0.1172, 0.6132, 0.9741], ["Si", 0.0532, 0.444, 0.7478], ["Si", 0.7903, 0.6397, 0.5916], ["O", 0.9654, 0.5253, 0.7783], ["O", 0.7864, 0.3659, 0.6667], ["O", 0.2069, 0.8385, 0.7272], ["Si", 0.4934, 0.474, 0.5112], ["Si", 0.4286, 0.9689, 0.6584], ["O", 0.0844, 0.2976, 0.5616], ["O", 0.5547, 0.7121, 0.9692], ["O", 0.4479, 0.118, 0.5598], ["Si", 0.2462, 0.3614, 0.8075], ["O", 0.6498, 0.6772, 0.6004], ["Si", 0.7253, 0.9389, 0.8026], ["Si", 0.5269, 0.5973, 0.5941], ["O", 0.3259, 0.0614, 0.6423], ["O", 0.3601, 0.7261, 0.9225], ["O", 0.1442, 0.0292, 0.5314], ["Si", 0.7852, 0.3668, 0.6183], ["Si", 0.8176, 0.2912, 0.4953], ["Si", 0.6882, 0.0599, 0.5082], ["O", 0.6151, 0.1024, 0.9798], ["O", 0.9014, 0.7179, 0.6104], ["O", 0.9737, 0.0648, 0.9324], ["O", 0.1516, 0.2085, 0.9155], ["O", 0.5125, 0.1397, 0.9096], ["O", 0.3416, 0.4315, 0.7093], ["Si", 0.0326, 0.9754, 0.5573], ["O", 0.4332, 0.8907, 0.5426], ["Si", 0.4724, 0.2783, 0.9163], ["Si", 0.0369, 0.7715, 0.6193], ["O", 0.1883, 0.5888, 0.4506], ["Si", 0.8809, 0.5239, 0.5229], ["O", 0.3911, 0.8946, 0.9888], ["O", 0.3683, 0.6532, 0.847], ["Si", 0.2051, 0.3271, 0.8971], ["Si", 0.3812, 0.8868, 0.4965], ["Si", 0.5151, 0.9717, 0.7435], ["Si", 0.3843, 0.6076, 0.8011], ["Si", 0.522, 0.3531, 0.6203], ["O", 0.0817, 0.8941, 0.8082], ["Si", 0.6554, 0.5704, 0.8198], ["O", 0.143, 0.4297, 0.926], ["O", 0.2214, 0.4937, 0.5691], ["O", 0.1448, 0.6839, 0.6062], ["O", 0.8028, 0.5039, 0.6068], ["O", 0.4462, 0.8496, 0.7459], ["Si", 0.9291, 0.7504, 0.9115], ["O", 0.5945, 0.0942, 0.4729], ["Si", 0.3791, 0.3002, 0.6965], ["O", 0.9563, 0.801, 0.9559], ["Si", 0.0988, 0.5657, 0.9255], ["O", 0.9472, 0.8894, 0.5315], ["Si", 0.5056, 0.9902, 0.5689], ["O", 0.5325, 0.4938, 0.6278], ["O", 0.9201, 0.1802, 0.8671], ["O", 0.7516, 0.0648, 0.8248], ["O", 0.3478, 0.3175, 0.8976], ["O", 0.7512, 0.1453, 0.9188], ["Si", 0.2278, 0.106, 0.5022], ["O", 0.5767, 0.2628, 0.7987], ["O", 0.5302, 0.5901, 0.8002], ["O", 0.8975, 0.2856, 0.6068], ["O", 0.258, 0.2279, 0.6884], ["O", 0.336, 0.2491, 0.8036], ["O", 0.1762, 0.3545, 0.8504], ["O", 0.8524, 0.883, 0.7918], ["O", 0.8087, 0.6329, 0.5425], ["O", 0.5009, 0.5428, 0.9194], ["O", 0.1391, 0.3624, 0.7746], ["O", 0.0005, 0.5114, 0.5503], ["O", 0.238, 0.5083, 0.6451], ["O", 0.3579, 0.5262, 0.5067], ["Si", 0.4955, 0.6832, 0.9268], ["O", 0.7185, 0.4921, 0.9442], ["O", 0.3385, 0.398, 0.4436], ["O", 0.2384, 0.8321, 0.8629], ["Si", 0.4108, 0.2476, 0.5464], ["O", 0.2848, 0.2242, 0.5227], ["O", 0.7939, 0.7726, 0.8991], ["Si", 0.2072, 0.1224, 0.6598], ["O", 0.1332, 0.0235, 0.6833], ["O", 0.6484, 0.9513, 0.7619], ["Si", 0.8196, 0.3884, 0.7116], ["O", 0.4179, 0.3252, 0.5875], ["O", 0.7271, 0.306, 0.7365], ["O", 0.5479, 0.5398, 0.5496], ["O", 0.1661, 0.1481, 0.4575], ["Si", 0.6293, 0.0814, 0.929], ["O", 0.9697, 0.0934, 0.5744], ["O", 0.7258, 0.3163, 0.4594], ["O", 0.8924, 0.7951, 0.4576], ["O", 0.7624, 0.6521, 0.7995], ["O", 0.8205, 0.2694, 0.806], ["Si", 0.1144, 0.0709, 0.92], ["O", 0.6366, 0.0098, 0.5506]]}, "structure_after_r2scan": {"lattice_angstrom": [[11.347, 0.0, 0.0], [0.0, 11.347, 0.0], [0.0, 0.0, 33.17]], "sites_fractional": [["Al", 0.0514, 0.0582, 0.4313], ["Ga", 0.2615, 0.2522, 0.4184], ["Al", 0.0165, 0.4191, 0.4594], ["Ga", 0.2451, 0.737, 0.435], ["Al", 0.5312, 0.9947, 0.4385], ["Ga", 0.7435, 0.2606, 0.4111], ["Al", 0.4794, 0.4736, 0.425], ["Ga", 0.7985, 0.755, 0.417], ["As", 0.1131, 0.3769, 0.3894], ["As", 0.3953, 0.1131, 0.3885], ["As", 0.1271, 0.8802, 0.3916], ["As", 0.3834, 0.6356, 0.3873], ["As", 0.6113, 0.382, 0.3759], ["As", 0.8876, 0.1284, 0.3844], ["As", 0.6428, 0.879, 0.3874], ["As", 0.8971, 0.5999, 0.3849], ["Al", 0.0023, 0.2553, 0.3411], ["Ga", 0.2527, 0.9955, 0.3448], ["Al", 0.0003, 0.7504, 0.3444], ["Ga", 0.2513, 0.5075, 0.3455], ["Al", 0.4942, 0.2428, 0.3398], ["Ga", 0.7567, 0.002, 0.3417], ["Al", 0.5088, 0.7559, 0.3435], ["Ga", 0.757, 0.5108, 0.3402], ["As", 0.1246, 0.125, 0.2993], ["As", 0.3754, 0.375, 0.2993], ["As", 0.1246, 0.625, 0.2993], ["As", 0.3754, 0.875, 0.2993], ["As", 0.6246, 0.125, 0.2993], ["As", 0.8754, 0.375, 0.2993], ["As", 0.6246, 0.625, 0.2993], ["As", 0.8754, 0.875, 0.2993], ["Al", 0.0, 0.0, 0.2566], ["Ga", 0.25, 0.25, 0.2566], ["Al", 0.0, 0.5, 0.2566], ["Ga", 0.25, 0.75, 0.2566], ["Al", 0.5, 0.0, 0.2566], ["Ga", 0.75, 0.25, 0.2566], ["Al", 0.5, 0.5, 0.2566], ["Ga", 0.75, 0.75, 0.2566], ["As", 0.1246, 0.375, 0.2138], ["As", 0.3754, 0.125, 0.2138], ["As", 0.1246, 0.875, 0.2138], ["As", 0.3754, 0.625, 0.2138], ["As", 0.6246, 0.375, 0.2138], ["As", 0.8754, 0.125, 0.2138], ["As", 0.6246, 0.875, 0.2138], ["As", 0.8754, 0.625, 0.2138], ["Al", 0.0, 0.25, 0.171], ["Ga", 0.25, 0.0, 0.171], ["Al", 0.0, 0.75, 0.171], ["Ga", 0.25, 0.5, 0.171], ["Al", 0.5, 0.25, 0.171], ["Ga", 0.75, 0.0, 0.171], ["Al", 0.5, 0.75, 0.171], ["Ga", 0.75, 0.5, 0.171], ["As", 0.1246, 0.125, 0.1283], ["As", 0.3754, 0.375, 0.1283], ["As", 0.1246, 0.625, 0.1283], ["As", 0.3754, 0.875, 0.1283], ["As", 0.6246, 0.125, 0.1283], ["As", 0.8754, 0.375, 0.1283], ["As", 0.6246, 0.625, 0.1283], ["As", 0.8754, 0.875, 0.1283], ["Al", 0.0027, 0.9946, 0.0842], ["Ga", 0.2542, 0.2482, 0.0862], ["Al", 0.9547, 0.4683, 0.0641], ["Ga", 0.2439, 0.7507, 0.0887], ["Al", 0.4919, 0.0066, 0.0879], ["Ga", 0.7483, 0.2518, 0.0869], ["Al", 0.4986, 0.4968, 0.085], ["Ga", 0.7532, 0.75, 0.0878], ["As", 0.13, 0.3541, 0.0368], ["As", 0.3681, 0.1207, 0.0428], ["As", 0.124, 0.8657, 0.0413], ["As", 0.3747, 0.632, 0.0443], ["As", 0.6191, 0.3681, 0.0423], ["As", 0.8817, 0.1287, 0.041], ["As", 0.6174, 0.8712, 0.0503], ["As", 0.8595, 0.6456, 0.0362], ["Al", 0.9567, 0.2879, 0.9955], ["Ga", 0.2637, 0.9758, 0.9998], ["Al", 0.0185, 0.7323, 0.9956], ["Ga", 0.22, 0.5264, 0.0122], ["Al", 0.5164, 0.2173, 0.0027], ["Ga", 0.7198, 0.0194, 0.0167], ["Al", 0.4766, 0.7854, 0.0044], ["Ga", 0.7473, 0.491, 0.9991], ["O", 0.9494, 0.289, 0.4762], ["O", 0.1754, 0.6303, 0.8934], ["O", 0.0058, 0.8059, 0.8752], ["Si", 0.8903, 0.1748, 0.9177], ["O", 0.5115, 0.0197, 0.6957], ["O", 0.1305, 0.5226, 0.7166], ["O", 0.9645, 0.0856, 0.7966], ["O", 0.0665, 0.8951, 0.5953], ["Si", 0.8937, 0.9068, 0.4867], ["O", 0.5062, 0.9545, 0.6157], ["O", 0.1166, 0.1849, 0.6286], ["O", 0.3301, 0.4748, 0.7991], ["O", 0.4788, 0.2909, 0.6598], ["O", 0.7176, 0.4508, 0.7942], ["Si", 0.2567, 0.5342, 0.6921], ["O", 0.2772, 0.7918, 0.486], ["Si", 0.4527, 0.2062, 0.7783], ["Si", 0.1165, 0.4301, 0.5473], ["O", 0.6675, 0.8601, 0.8383], ["Si", 0.6731, 0.8336, 0.8861], ["O", 0.9633, 0.6033, 0.9148], ["O", 0.4545, 0.0654, 0.774], ["Si", 0.8689, 0.1462, 0.8263], ["Si", 0.1032, 0.897, 0.7019], ["Si", 0.019, 0.2163, 0.5943], ["O", 0.6568, 0.3138, 0.6046], ["O", 0.1968, 0.0151, 0.9523], ["O", 0.3887, 0.6432, 0.5969], ["Si", 0.2616, 0.4891, 0.4734], ["O", 0.49, 0.3295, 0.5151], ["O", 0.1491, 0.4184, 0.4965], ["O", 0.7573, 0.9444, 0.4887], ["O", 0.7942, 0.5199, 0.7253], ["O", 0.5856, 0.3451, 0.8953], ["Si", 0.6301, 0.4756, 0.9083], ["Si", 0.7025, 0.3053, 0.7844], ["O", 0.4565, 0.2593, 0.7341], ["Si", 0.3385, 0.7786, 0.7217], ["O", 0.0005, 0.9301, 0.7343], ["O", 0.0486, 0.8093, 0.6672], ["Si", 0.9782, 0.948, 0.7814], ["O", 0.4665, 0.2985, 0.9632], ["Si", 0.2866, 0.7097, 0.8811], ["O", 0.92, 0.2868, 0.9454], ["O", 0.1129, 0.0142, 0.8755], ["O", 0.3335, 0.0205, 0.4862], ["O", 0.7772, 0.1647, 0.5173], ["O", 0.8089, 0.3957, 0.5289], ["O", 0.8841, 0.4045, 0.0181], ["O", 0.3693, 0.8525, 0.6751], ["O", 0.5661, 0.7438, 0.8903], ["Si", 0.2533, 0.5918, 0.6045], ["O", 0.4814, 0.87, 0.4625], ["O", 0.68, 0.5363, 0.8663], ["O", 0.925, 0.53, 0.4773], ["Si", 0.1095, 0.8854, 0.8557], ["O", 0.9587, 0.3603, 0.7215], ["O", 0.3345, 0.6874, 0.7668], ["O", 0.6476, 0.9446, 0.9162], ["O", 0.5552, 0.5068, 0.4684], ["Si", 0.8264, 0.5459, 0.7716], ["O", 0.3207, 0.6576, 0.6947], ["O", 0.969, 0.0148, 0.47], ["O", 0.1155, 0.6099, 0.9745], ["Si", 0.0537, 0.4408, 0.7465], ["Si", 0.7917, 0.6387, 0.5919], ["O", 0.9649, 0.5203, 0.7771], ["O", 0.7829, 0.3584, 0.6665], ["O", 0.2073, 0.8387, 0.7277], ["Si", 0.4939, 0.4739, 0.5104], ["Si", 0.4288, 0.9685, 0.6576], ["O", 0.0899, 0.2989, 0.5623], ["O", 0.556, 0.7105, 0.969], ["O", 0.452, 0.1175, 0.559], ["Si", 0.2482, 0.3618, 0.806], ["O", 0.6508, 0.6761, 0.6002], ["Si", 0.7266, 0.9391, 0.8032], ["Si", 0.5277, 0.5971, 0.5936], ["O", 0.3276, 0.0624, 0.6415], ["O", 0.3612, 0.7199, 0.9226], ["O", 0.1473, 0.0273, 0.5313], ["Si", 0.7863, 0.3657, 0.6181], ["Si", 0.8176, 0.2875, 0.4962], ["Si", 0.6882, 0.0555, 0.5077], ["O", 0.6116, 0.0978, 0.9801], ["O", 0.9028, 0.7181, 0.6105], ["O", 0.975, 0.0703, 0.9348], ["O", 0.1493, 0.2093, 0.9123], ["O", 0.5141, 0.1373, 0.9091], ["O", 0.3445, 0.4326, 0.7075], ["Si", 0.0342, 0.9764, 0.5571], ["O", 0.4294, 0.8898, 0.5423], ["Si", 0.4748, 0.276, 0.9157], ["Si", 0.0374, 0.7737, 0.6196], ["O", 0.1883, 0.5875, 0.4503], ["Si", 0.8813, 0.5203, 0.5232], ["O", 0.3916, 0.8939, 0.9869], ["O", 0.3622, 0.6478, 0.847], ["Si", 0.2072, 0.3277, 0.8959], ["Si", 0.3794, 0.8852, 0.4959], ["Si", 0.5161, 0.9717, 0.7426], ["Si", 0.3855, 0.6069, 0.8009], ["Si", 0.5235, 0.3526, 0.6191], ["O", 0.0831, 0.8921, 0.8081], ["Si", 0.6577, 0.5675, 0.8201], ["O", 0.1458, 0.4292, 0.9251], ["O", 0.2227, 0.4978, 0.5684], ["O", 0.1464, 0.6874, 0.6065], ["O", 0.8048, 0.5041, 0.6085], ["O", 0.4506, 0.8477, 0.7445], ["Si", 0.9298, 0.7462, 0.9107], ["O", 0.5942, 0.0908, 0.4728], ["Si", 0.383, 0.3011, 0.6956], ["O", 0.9635, 0.801, 0.9538], ["Si", 0.0974, 0.5635, 0.9258], ["O", 0.9485, 0.8902, 0.5316], ["Si", 0.505, 0.9875, 0.5681], ["O", 0.5319, 0.493, 0.6271], ["O", 0.9173, 0.1853, 0.8699], ["O", 0.754, 0.0613, 0.8277], ["O", 0.3496, 0.3149, 0.8972], ["O", 0.7517, 0.1454, 0.9218], ["Si", 0.2287, 0.1047, 0.5014], ["O", 0.5771, 0.2566, 0.7987], ["O", 0.5316, 0.591, 0.8019], ["O", 0.9006, 0.2873, 0.6067], ["O", 0.2622, 0.2273, 0.6885], ["O", 0.336, 0.2481, 0.8027], ["O", 0.1808, 0.36, 0.8493], ["O", 0.8529, 0.8847, 0.7909], ["O", 0.8093, 0.6293, 0.5429], ["O", 0.5066, 0.5403, 0.9194], ["O", 0.1404, 0.3606, 0.7735], ["O", 0.0012, 0.5097, 0.5505], ["O", 0.2381, 0.5103, 0.6443], ["O", 0.3582, 0.525, 0.506], ["Si", 0.4974, 0.6804, 0.9266], ["O", 0.7229, 0.4815, 0.9445], ["O", 0.3385, 0.3968, 0.443], ["O", 0.2383, 0.8323, 0.8643], ["Si", 0.4131, 0.2465, 0.5454], ["O", 0.287, 0.2223, 0.522], ["O", 0.7932, 0.7686, 0.8997], ["Si", 0.2099, 0.1235, 0.6597], ["O", 0.1376, 0.0244, 0.6836], ["O", 0.648, 0.9565, 0.763], ["Si", 0.8199, 0.3818, 0.711], ["O", 0.4189, 0.3243, 0.5866], ["O", 0.7313, 0.2985, 0.7372], ["O", 0.5477, 0.539, 0.5492], ["O", 0.1666, 0.1467, 0.4572], ["Si", 0.6294, 0.0792, 0.9296], ["O", 0.9732, 0.0959, 0.5738], ["O", 0.7262, 0.3152, 0.4604], ["O", 0.8963, 0.7934, 0.4577], ["O", 0.7646, 0.6471, 0.7989], ["O", 0.8192, 0.2669, 0.8076], ["Si", 0.1135, 0.0725, 0.9199], ["O", 0.6363, 0.0021, 0.5497]]}, "definitions": "The barrier for holes is the channel's valence edge less the insulator's, and that for electrons is the insulator's conduction edge less the channel's. By our own rule, the glass's valence edge passes over one filled level for every 20 anions, which in oxides usually puts it 0.2 to 0.7 eV under the highest, and with nitrogen can put it further. Its conduction edge passes over up to as many empty levels that are spread over fewer than ten atoms.", "run_times": ["r²SCAN and HSE06 on the channel's crystal in our DFT code (8 atoms): 41 s on 16 vCPUs (AMD EPYC).", "melt, quench and vibrations of the glass with PET-MAD, 6 runs (117 atoms): 2,438 to 2,602 s each on 4 vCPUs (AMD EPYC).", "r²SCAN relaxation of the glass in our DFT code, 6 runs (117 atoms): 114 to 294 s each on 16 vCPUs (AMD EPYC, Intel Xeon).", "levels of the glass in our DFT code, once with HSE06 and twice with dielectric-dependent PBE0, 6 runs (117 atoms): 205 to 374 s each on 16 vCPUs (AMD EPYC, Intel Xeon).", "melt and quench of the insulator on the channel with PET-MAD, 10 runs (247 atoms): 1,276 to 3,671 s each on 16 vCPUs (AMD EPYC).", "r²SCAN relaxation of the stack in our DFT code, 10 runs (247 atoms): 168 to 599 s each on 16 vCPUs (AMD EPYC, Intel Xeon)."]}